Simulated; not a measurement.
{"formula": "ScZrPd4Ga2", "space_group": "P-6m2", "property": "Bader charges", "method": {"name": "r²SCAN, with Bader's analysis of the density", "program": "our DFT code", "known_error": "In our tests on over 100 crystals, our DFT code's and VASP's mean charges of an element differed by 0.01 e in the median, and by about 0.3 e at most, in perchlorates, where our DFT code's match a calculation with all the electrons."}, "notes": ["A Bader charge is not an oxidation state: in a salt it's usually smaller, and in an alloy it also counts how the atoms share the space.", "Our own script averages the atoms' charges, and gives any maximum of the density on a bond between two like atoms of a non-metal or metalloid to those atoms.", "Electrons between the atoms, as in an electride, count as an atom's unless the density has a maximum there."], "values": {"mean_charges_e": {"Sc": 1.68, "Zr": 1.78, "Pd": -1.01, "Ga": 0.29}, "mean_basin_volumes_Å3": {"Sc": 11.1, "Zr": 14.2, "Pd": 20.2, "Ga": 15.1}}, "structure": {"cell": {"a": 4.283, "c": 8.567}, "sites": [["Sc", "1a", 0, 0, 0], ["Zr", "1d", "1/3", "2/3", 0.5], ["Pd", "2g", 0, 0, 0.3376], ["Pd", "2h", "1/3", "2/3", 0.1654], ["Ga", "2i", "2/3", "1/3", 0.2456]], "relaxed_in": "r²SCAN", "starting_structure": "a calculated one from the Open Quantum Materials Database"}, "ground_state": {"method": "r²SCAN", "program": "our DFT code", "energy_above_hull_meV_per_atom": 23, "magnetic_order": "none"}, "run_times": {"this_property": ["Our DFT code, r²SCAN single point with Bader charges (8 atoms, 864 k-points): 30 s on 4 vCPUs (AMD EPYC)."]}}